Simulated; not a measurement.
{"film": "amorphous In–Ga–Zn oxide (In:Ga:Zn = 5:1:3)", "defect": "one H in an oxygen vacancy", "method": "Plane-wave PAW DFT in VASP 6.6.1, with the potentials In_d, Ga_d_GW, Zn, O and H, at 450 eV, in a periodic amorphous cell of about 72 metal atoms, made self-consistent at the one k-point (¼, ¼, ¼). Each run begins with a rough one in PBEsol, which in a charged cell gives a BRMIX warning, as it starts from neutral atoms. Every run is a single point at a structure that r²SCAN relaxed in our DFT code, in a cell that a learned potential had quenched. A defect's structure is a minimum from a search about one site. It needn't be the lowest there, nor its charge the stable one. The cell has one defect for about 100 O, and a uniform background cancels any charge. Its O are matched to the perfect film's by the least movement, which also names any vacant site, and a distance from the defect is from the nearest of that site and its H. r²SCAN and LAK are meta-GGAs, and HSE06 is a screened hybrid. A quadrupole coupling, as NMR sees it, is C_Q = eQV_zz/h, where V_zz is the largest principal value in size of the electric field gradient at the nucleus, with the atoms at rest and no spin. η is that tensor's asymmetry, from 0 to 1, and near 1 the sign of C_Q means little. Q is 2.85783 for ²H, −25.58 for ¹⁷O, 772 for ¹¹⁵In, 107 for ⁷¹Ga and 122 for ⁶⁷Zn, in mb (Pyykkö, Mol. Phys. 116, 1328, 2018), the last good to 8%. The cores are frozen, so their polarisation is left out. The atoms described are any H, any hydroxyl's O, the nearest metal to any H on metal and, where electrons are trapped, the nearby metal or pair of metals whose spheres gain most s electrons in r²SCAN. Beside an H, those must also match the metals that hold the electrons in our DFT code. If that leaves no O or no metal, the most changed one is added, which is that within 4 Å whose 1s level the defect moves most, up or down. In, Ga and Zn count as bonded to O within 2.65, 2.35 and 2.5 Å, and to H within 2.45, 2.2 and 2.25, and H to O within 1.3.", "film's_making": "The film is modelled by 6 cubic, periodic and stoichiometric cells of 168 atoms, with no surface and no hydrogen of their own. A learned potential cooled each from a melt, at 10 K/ps from 1,900 to 700 K, at no pressure. 2 more of this film's cells were dropped for beginning to crystallise. r²SCAN relaxed the cells to zero pressure, though a cube keeps a shear stress of about 1 GPa, and aged them: it put a vacancy (neutral, and +2) or a proton at each O, or a hydride beside each metal atom, relaxed, undid that and relaxed again, and kept any form that was over 0.04 eV lower with no O–O or metal–metal bond. A wider search can still find lower ones. A sputtered or ALD film isn't made so, and its structure may differ.", "known_errors": "Against PySCF's r²SCAN with all electrons in 11 small molecules, the gradients at In, Ga and Zn were on average 10 to 12% too small with the usual potentials, and 2 to 4% with semicore ones, which free the next s and p shells. With either they were about 4% too small at O, and 3% too large at H. In four cells of amorphous InGaZnO₄, semicore potentials raised In's by 10%, Ga's by 9% and Zn's by 4%. No value here is corrected for that. In five defects' cells with the usual potentials, a cutoff of 600 eV or four k-points moved an element's in r²SCAN by under 1% on average. No larger cell was tried, and no second code has repeated a film.", "lab_check": "Against seven measured couplings of Zn, Ga and O in crystalline oxides and hydroxides, r²SCAN's median miss was 20%, which misses our bar of 15%, LAK's 20% and HSE06's 18%. r²SCAN's were 20 to 26% too small at three Ga, 43% at the one Zn, and up to 17% too large at three O. With semicore potentials, which we tried afterwards, its median miss was 18%. We found none at In or H, or in a film.", "series": "Quadrupole couplings: single H atoms in oxygen vacancies in amorphous In–Ga–Zn oxide (In:Ga:Zn = 5:1:3)", "cell": {"name": "cell 5, site 89", "atoms_with_no_defect": "In40 Ga8 Zn24 O96", "side_Å": 12.97, "film's_density_g/cm³": 6.31}, "charge": "+1", "hydrogen_is": "H on metal", "metals_about_the_vacant_site_in_the_perfect_film": "In2Zn2", "atoms_within_4_Å_of_the_defect_or_described_below,_by_their_numbers_in_this_cell,_xyz_in_Å": "the vacant site: 0.77 -0.31 0.30; H 167: 0.00 0.00 0.00; Zn 66: 0.72 1.28 -0.70; Zn 58: -0.40 -1.52 -0.71; O 92: 0.62 -2.28 0.77; In 5: 0.25 -0.70 2.43; In 23: 2.64 -1.73 0.55; O 129: 3.02 0.04 -0.41; O 148: -0.92 2.44 -0.41; Ga 44: -1.92 1.58 0.92; O 162: -0.93 1.09 2.42; O 163: 2.30 -1.22 2.67; O 116: 0.82 1.22 -2.65; O 108: 2.67 1.36 2.05; O 103: -2.29 -1.98 -0.83; O 132: -3.17 0.37 0.25; Ga 40: 3.38 1.63 0.41; O 154: -1.58 -1.76 2.27; Zn 52: -1.35 1.90 -2.32; O 147: 2.19 2.57 -0.69; O 80: 0.12 -2.43 -2.35; O 123: -1.64 -0.08 -2.98; Zn 55: -3.10 -0.28 -1.68; In 18: 0.36 -0.60 -3.55; O 150: 3.25 -2.44 -1.47; In 9: -3.38 -1.65 1.02", "nuclei": [{"nucleus": "²H of atom 167", "is": "an H on metal", "neighbours_(and_how_many_O_each_metal_has)": "Zn at 1.63 Å (3 O), Zn at 1.73 Å (3 O); nearest O at 2.48 and 2.64 Å", "C_Q_MHz": {"r²SCAN": 0.062, "LAK": 0.063, "HSE06": 0.064}, "η": {"r²SCAN": 0.4, "LAK": 0.39, "HSE06": 0.41}}, {"nucleus": "¹⁷O of atom 92", "is": "the most changed O within 4 Å", "neighbours_(and_how_many_O_each_metal_has)": "Zn at 1.95 Å (3 O), In at 2.10 Å (5 O), In at 2.28 Å (6 O), In at 2.32 Å (5 O)", "from_the_defect_Å": 2.02, "in_the_perfect_film": "Zn at 2.00 Å (4 O), In at 2.18 Å (6 O), In at 2.22 Å (6 O), In at 2.25 Å (5 O)", "moved_from_there_Å": 0.84, "in_the_perfect_film_in_r²SCAN": {"C_Q_MHz": 4.81, "η": 0.5}, "C_Q_MHz": {"r²SCAN": -2.73, "LAK": -2.56, "HSE06": -2.93}, "η": {"r²SCAN": 0.08, "LAK": 0.01, "HSE06": 0.04}}, {"nucleus": "⁶⁷Zn of atom 66", "is": "the nearest metal to an H on metal", "neighbours": "O at 1.95, 1.95 and 2.03 Å; H at 1.63 Å; nearest metal Zn at 2.70 Å", "from_the_defect_Å": 1.63, "in_the_perfect_film": "O at 1.91, 1.96, 1.96 and 1.98 Å; nearest metal Zn at 2.73 Å", "moved_from_there_Å": 0.15, "in_the_perfect_film_in_r²SCAN": {"C_Q_MHz": 13.2, "η": 0.6}, "C_Q_MHz": {"r²SCAN": -17.2, "LAK": -17.7, "HSE06": -18.2}, "η": {"r²SCAN": 0.64, "LAK": 0.62, "HSE06": 0.6}}], "other_atoms_within_4_Å": {"columns": "the atom (and its neighbours), its distance from the defect in Å, C_Q in MHz in the perfect film in r²SCAN, the same here in r²SCAN, LAK and HSE06, and η here in r²SCAN", "rows": ["Zn 58 (3 O and 1 H, was 4 O) 1.73 17.4 19.7 19.8 19.7 0.68", "In 5 (5 O) 2.22 256 -207 -204 -216 0.68", "In 23 (5 O, was 6 O) 2.36 114 189 186 201 0.98", "O 129 (InGaZn, was InGaZn2) 2.39 -2.71 -3.83 -3.63 -4.02 0.90", "O 148 (GaZn3) 2.64 2.88 3.17 3.04 3.32 0.46", "Ga 44 (4 O) 2.65 -9.2 8.5 8.5 8.7 0.71", "O 162 (InGaZn) 2.81 3.52 4.54 4.21 4.77 0.62", "O 163 (In4) 2.97 2.44 2.73 2.64 2.82 0.59", "O 116 (In2Zn2) 3.03 2.88 2.52 2.32 2.71 0.29", "O 108 (In2Ga) 3.08 2.77 3.13 2.93 3.31 0.08", "O 103 (In2Zn2) 3.14 2.82 2.43 2.37 2.53 0.56", "O 132 (InGaZn2) 3.21 -2.06 -1.88 -1.84 -1.93 0.62", "Ga 40 (4 O) 3.26 -9.8 21.4 21.4 22.1 0.90", "O 154 (In4) 3.28 2.79 -2.94 -2.82 -3.11 0.79", "Zn 52 (5 O) 3.29 -17.6 -17.5 -17.6 -18.0 0.72", "O 147 (InGaZn2) 3.36 -2.07 -1.22 -1.20 -1.31 0.49", "O 80 (In3Zn) 3.38 -1.93 2.34 2.17 2.51 0.48", "O 123 (In2Zn2) 3.40 4.20 4.26 4.03 4.42 0.70", "Zn 55 (4 O) 3.54 18.6 17.5 18.0 18.1 0.57", "In 18 (5 O) 3.62 242 244 243 255 0.58", "O 150 (In2Zn2) 3.72 -1.22 -1.69 -1.52 -1.85 0.40", "In 9 (6 O) 3.89 99 102 100 108 0.49"]}, "run_times": ["r²SCAN ground state, with core levels and field gradients, in VASP, 2 runs (168 atoms): 826 to 848 s each on 16 vCPUs (AMD EPYC, Intel Xeon).", "LAK ground state, with core levels and field gradients, in VASP (168 atoms): 515 s on 16 vCPUs (AMD EPYC).", "HSE06 ground state, with core levels and field gradients, in VASP (168 atoms): 1,914 s on 16 vCPUs (Intel Xeon)."]}